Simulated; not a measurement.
{"formula": "ZnIn2CrO6", "space_group": "P1", "property": "refractive index and optical absorption", "method": {"name": "r²SCAN+U by independent particles, moved to HSE06's gap, without excitons, local fields, phonons or spin–orbit coupling", "program": "dft", "known_error": "We have no test on magnets, and in our tests on 54 other crystals with direct gaps over 1.2 eV, it missed the refractive index measured below the gap by 3% on average."}, "notes": ["Spin–orbit coupling, which is left out, may change the gap and this spectrum.", "The onsets share the error of HSE06's gap. In our tests on 44 magnetic insulators of 3d metals, HSE06 missed the measured gap, mostly an edge of absorption, by 0.7 eV on average, and was usually too wide.", "Coordinates of k are in the reciprocal axes of the conventional cell.", "The remaining notes are on the crystal's structure and ground state.", "r²SCAN+U can choose the wrong magnetic order, or give one to a crystal that really has none."], "caution": "Some of these results are doubtful; see the notes after them.", "values": {"refractive_index_at_long_wavelengths": 2.21, "electronic_permittivity": 4.89, "refractive_index_at_589_nm": 2.38, "refractive_index_at_589_nm_by_polarisation": {"at 23° from c": 2.22, "at 60° from b": 2.32, "at 31° from a": 2.59}, "birefringence_at_long_wavelengths": 0.229, "birefringence_at_589_nm": 0.372, "abbe_number": null, "onset_of_direct_absorption_at_1_per_μm_eV": 2.5, "onset_above_band_gap_eV": 0.16, "onset_of_direct_absorption_at_10_per_μm_eV": 2.59, "direct_absorption_at_589_nm_per_μm": 0, "efficiency_of_an_ideal_solar_cell_0.5_μm_thick_by_direct_absorption_percent": 11.6}, "structure": {"cell": {"a": 5.222, "b": 5.298, "c": 5.549, "alpha": 117.96, "beta": 90.87, "gamma": 119.04}, "sites": [["Zn", "1a", 0, 0, 0], ["In", "1a", 0.2329, 0.4644, 0.6732], ["In", "1a", 0.7437, 0.4678, 0.185], ["Cr", "1a", 0.5258, 0.0393, 0.549], ["O", "1a", 0.1799, 0.9579, 0.3493], ["O", "1a", 0.3216, 0.9576, 0.8336], ["O", "1a", 0.4456, 0.6095, 0.37], ["O", "1a", 0.6406, 0.5238, 0.8294], ["O", "1a", 0.803, 0.2002, 0.3424], ["O", "1a", 0.9044, 0.2229, 0.8379]], "relaxed_in": "r²SCAN+U (U = 1 eV on Cr)", "starting_structure": "a calculated one from the Alexandria database"}, "ground_state": {"method": "r²SCAN+U", "program": "dft", "energy_above_hull_meV_per_atom": 93, "magnetic_order": "ferromagnetic"}, "notes_on_the_results": {"notes": ["Every transition is moved up by 1.59 eV, which makes the least direct gap 2.50 eV, as in HSE06. The band gap in HSE06 is 2.33 eV, and without phonons nothing is absorbed between the two.", "The transition across r²SCAN+U's least direct gap, at the zone-boundary point k = (0.5, 0, −0.5), is weak: its Kane energy 2|p|²/m is 0.03 eV, as a mean over polarisations. No transition at that point up to 3.0 eV higher has a mean Kane energy of 1 eV. But absorption is strong just above that gap, so the transition across the least direct gap doesn't describe the edge.", "The polarisations' onsets lie close together: their spread, from where one reaches 1 per μm to where all do, is 0.06 eV.", "Up to 9 eV, the mean ε₂, smoothed by 0.1 eV, has peaks of 2.7 at 2.7 eV, 1.6 at 3.9 eV and 5.2 at 7.1 eV.", "The mean index rises by 0.5285 from 656 to 486 nm, for an Abbe number of 2.6, which doesn't count, since the crystal absorbs at or near those wavelengths.", "Sunlight (AM1.5G) offers 8.4 mA/cm² above the band gap of 2.33 eV, of which a film 500 nm thick on a mirror, with no reflection at its front, absorbs 6.2 by direct transitions. With only the radiative loss of a perfect absorber with that gap, a film's efficiency would be 11.6%. That is as uncertain as the absorption near the edge.", "The shift exceeds the gap that it corrects, so the strength of the absorption near the edge is uncertain. Where that absorption is strong, the index is uncertain too, even at long wavelengths. In a magnet one shift for all transitions is crude, and those within an ion's own shell, which colour many such crystals, are missing.", "The remaining notes are on the crystal's structure and ground state.", "In our tests on oxides of tetravalent or pentavalent Cr, so narrow a gap in r²SCAN with a U was typically a quarter of HSE06's. So it may be several times too narrow, though the only one that we could set against measurement was too wide."]}, "run_times": {"this_property": ["HSE06 single point with band energies (10 atoms, 4×4×4 k-mesh, bands at 6 k-points, spin-polarised): 36 s on 16 vCPUs (AMD EPYC).", "r²SCAN+U single point with independent-particle optics (10 atoms, 384 k-points, 192-point k-mesh for the optics, 77 bands, k·p interpolation between the k-points, spin-polarised): 69 s on 16 vCPUs (AMD EPYC).", "r²SCAN+U single point with independent-particle optics (10 atoms, 384 k-points, 1 k-point for the optics, 18 empty bands, spin-polarised): 62 s on 16 vCPUs (AMD EPYC).", "Together these used 45 vCPU-minutes."]}}